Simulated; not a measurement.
{"formula": "Cs2HgI4", "space_group": "P2_1/m", "property": "effective masses", "method": {"name": "r²SCAN+rVV10 without spin–orbit coupling or phonons, as the bare bands' conductivity masses, averaged over each edge's carriers at 300 K", "program": "The DFT code and BoltzTraP2 26.3.1", "known_error": "In our tests against HSE06 with spin–orbit coupling, r²SCAN's mean masses were 8% off for the electrons of 12 semiconductors and 13% off for the holes of nine, which were mostly too light."}, "notes": ["A carrier's mass is the harmonic mean over directions.", "The distance to the next band is the least at one k-point, among the states within 0.1 eV of the edge.", "Spin–orbit coupling on its heavy atoms can change the masses markedly.", "The remaining notes are on the crystal's structure and ground state.", "A measured crystal that otherwise matches it is reported with a distortion to a lower symmetry, which the calculated one lacks.", "The gap of a halide in r²SCAN+rVV10 is typically 25 to 35% too narrow, by our tests.", "With spin–orbit coupling a gap in r²SCAN+rVV10 is usually too narrow, so it needn't be nearer the real one than the gap without."], "values": {"electron_mass_mₑ": 0.56, "electron_masses_by_direction_mₑ": {"along b": 0.34, "at 15° from c": 0.62, "at 15° from the normal to the bc plane": 1.4}, "electron_density_of_states_mass_mₑ": 0.58, "effective_density_of_conduction_states_at_300_K_per_cm3": 1.1e+19, "conduction_bottom_at": "Γ", "distance_to_the_next_conduction_band_eV": 0.37, "hole_mass_mₑ": 0.8, "hole_masses_by_direction_mₑ": {"along b": 0.29, "along a": 4.7, "normal to the ab plane": 7.3}, "hole_density_of_states_mass_mₑ": 1.8, "effective_density_of_valence_states_at_300_K_per_cm3": 6.2e+19, "valence_top_at": "Γ", "distance_to_the_next_valence_band_eV": 0.0}, "structure": {"cell": {"a": 7.735, "b": 8.29, "c": 11.008, "beta": 110.67}, "sites": [["Cs", "2e", 0.1935, 0.25, 0.0357], ["Cs", "2e", 0.2991, 0.25, 0.5915], ["Hg", "2e", 0.8126, 0.25, 0.222], ["I", "2e", 0.5779, 0.25, 0.3635], ["I", "2e", 0.6376, 0.25, 0.9469], ["I", "4f", 0.0514, 0.5169, 0.2863]], "relaxed_in": "r²SCAN+rVV10", "starting_structure": "a calculated one from the Materials Project"}, "ground_state": {"method": "r²SCAN+rVV10", "program": "dft", "energy_above_hull_meV_per_atom": 0, "magnetic_order": "none"}, "run_times": {"this_property": ["r²SCAN+rVV10 single point with band energies, 6 runs (14 atoms, 18 k-points): from 9 s (bands at 22 k-points) to 60 s (bands at 320 k-points) on 16 vCPUs (AMD EPYC), summing to 3.4 min.", "BoltzTraP2, band interpolation and Boltzmann transport (14 atoms, 6 bands, 414 irreducible k-points): 13 s on 4 vCPUs (AMD EPYC).", "Together these used 55 vCPU-minutes."]}}